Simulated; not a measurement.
{"material": "amorphous Hf₀.₆Tb₀.₄O₁.₈ on monolayer WSe₂", "family": "amorphous insulators on monolayer channels", "design": {"channel": "WSe2", "host": "Hf", "guest": "Tb", "share": 0.4, "nitrogen": 0}, "what": "one periodic stack of amorphous Hf₀.₆Tb₀.₄O₁.₈ and monolayer WSe₂, with two interfaces", "formula": "Hf24Tb16W12H8O76Se24", "method": "A stack is periodic, with one perfect trigonal prismatic sheet of 12 formula units between the two faces of a film of the insulator. The film was melted and quenched alone by the learned potential PET-MAD, with every mass set to 25 u, and four hydrogens on each face, which extra anions balance (two H₂O in an oxide). Restraints kept it within 21 Å, the anions apart, and each hydrogen on an anion near its face. That potential, with D3's dispersion, laid the sheet on the film and set the stack's height. Then r²SCAN+rVV10 relaxed its atoms for up to about eight steps at Γ, and r²SCAN at one other k-point lined up the sheet and the film's middle by the potentials at their atoms. The insulator's edges are medians over 6 cells of the glass alone, which PET-MAD quenched and r²SCAN relaxed. They are from PBE0 with 1/ε∞ of exact exchange, in one snapshot of PET-MAD's zero-point and 300 K vibrations. The sheet is cut from the 2H crystal, as r²SCAN+rVV10 relaxes that. Its edges are the free sheet's in HSE06, each moved as spin–orbit coupling moves r²SCAN's. The code is our DFT code, but for the crystal, the spin–orbit shifts and the glass's ε∞, which are VASP's.", "check_against_measurements": {"summary": "This method failed its check, against 20 barriers for holes by photoemission on MoS₂ and WS₂ of one or more layers. A change of insulator was 1.31 eV off (root mean square), where 0.5 was allowed and predicting no change gives 1.28. The values were 1.0 eV off, and the worst, one each of TiO₂ and ZnO, 2.5 eV. Three changes of channel on silica were 0.95 eV off, against 0.57. Six conduction edges by internal photoemission were from 0.4 eV too low to 1.4 eV too high. These figures are from before hydrogen was tethered to the anions in the melt. The channel's gap, which the barrier for electrons subtracts, is unchecked, as are the density, the permittivity and the bonds.", "properties": {}}, "known_limit": "Where our DFT code holds a lanthanide's 4f shell in the core, it uses pslibrary's PAW files with an added f projector. That projector was set by agreement with VASP, so a repeat in VASP isn't wholly independent.", "caveats": ["The barriers rest on the dipoles of the film's faces, which the potential and the assumed amount of hydrogen set, and the standard errors leave that out. The potential feels no long-range field, and nothing keeps a film unpolarised. So a stack's barriers are for the film's middle, between faces whose own can differ by 2 eV. An insulator that is grown on a sheet may meet it quite differently, and its screening of the sheet's gap isn't included.", "A stack has a gap if r²SCAN gives it over 0.3 eV at its one k-point. The others are averaged in, and the mean is unsound if they are the majority.", "The learned potential treated Tb as Y. DFT has Tb with its 4f shell in the core, so the edges leave out any 4f levels.", "By our own rule, a cell is partly crystallised if its cations' strongest Bragg peak is over half a perfect crystal's. Glassy ones have 0.15 to 0.4 of it, and some lie between.", "The hybrid's gaps of these glasses can miss those of real films by about 2 eV either way. Silica's is 9.9 eV against a measured 8.9 (Afanas'ev and Stesmans, 2000).", "The quick quench leaves defects in some films, such as molecules of water, or silicon with under four anions."], "this_stack": {"electron_barrier_ev": 2.541, "hole_barrier_ev": 1.713, "r2scan_gap_at_one_k_point_ev": 2.238}, "mean_of_all_stacks": {"electron_barrier_ev": 2.242, "hole_barrier_ev": 2.011, "percent_with_a_gap": 100.0}, "partly_crystallised": false, "strongest_bragg_peak_of_the_cations": 0.295, "closest_pair_across_without_hydrogen": {"atoms": "Se–O", "angstrom": 2.87}, "hydrogens_on_no_anion": 0, "oxygens_with_two_or_more_hydrogens": 0, "quench_ps": 14.7, "structure_from_learned_potential": {"lattice_angstrom": [[11.424, 0.0, 0.0], [-5.712, 9.894, 0.0], [0.0, 0.0, 23.614]], "sites_fractional": [["W", 0.1435, 0.6522, 0.0621], ["Se", 0.8102, 0.3191, 0.9912], ["Se", 0.807, 0.3158, 0.131], ["W", 0.3099, 0.9855, 0.0625], ["Se", 0.974, 0.651, 0.9932], ["Se", 0.9757, 0.6513, 0.1324], ["W", 0.1416, 0.1514, 0.0635], ["Se", 0.81, 0.8176, 0.9912], ["Se", 0.8086, 0.8195, 0.1322], ["W", 0.3092, 0.4882, 0.0628], ["Se", 0.9781, 0.1527, 0.9914], ["Se", 0.9737, 0.1516, 0.132], ["W", 0.4757, 0.8187, 0.0607], ["Se", 0.1431, 0.486, 0.9914], ["Se", 0.1415, 0.4856, 0.1327], ["W", 0.4762, 0.3176, 0.0635], ["Se", 0.1437, 0.9866, 0.993], ["Se", 0.1428, 0.9851, 0.1336], ["W", 0.6427, 0.652, 0.0618], ["Se", 0.3081, 0.3201, 0.9955], ["Se", 0.3093, 0.3201, 0.1335], ["W", 0.8095, 0.9852, 0.0608], ["Se", 0.4761, 0.6512, 0.9908], ["Se", 0.4774, 0.6546, 0.1323], ["W", 0.642, 0.1512, 0.0609], ["Se", 0.3084, 0.8192, 0.9909], ["Se", 0.3105, 0.8187, 0.1322], ["W", 0.8077, 0.4833, 0.0623], ["Se", 0.4753, 0.152, 0.9918], ["Se", 0.4771, 0.1509, 0.133], ["W", 0.976, 0.8197, 0.0628], ["Se", 0.6406, 0.4823, 0.9925], ["Se", 0.6429, 0.486, 0.1331], ["W", 0.9763, 0.3191, 0.0617], ["Se", 0.6427, 0.9853, 0.9899], ["Se", 0.6426, 0.9848, 0.1311], ["Hf", 0.9001, 0.0297, 0.8134], ["O", 0.6158, 0.5155, 0.7441], ["O", 0.5228, 0.1183, 0.4978], ["Tb", 0.6114, 0.4177, 0.6102], ["Tb", 0.4865, 0.1329, 0.7236], ["O", 0.481, 0.9186, 0.4009], ["O", 0.4359, 0.6228, 0.5317], ["O", 0.4482, 0.3023, 0.5407], ["O", 0.0201, 0.618, 0.6656], ["O", 0.884, 0.3988, 0.7274], ["O", 0.3941, 0.396, 0.339], ["Hf", 0.0846, 0.8173, 0.6951], ["O", 0.0843, 0.366, 0.4751], ["O", 0.8528, 0.9966, 0.7305], ["O", 0.0463, 0.4256, 0.8087], ["Hf", 0.7305, 0.2362, 0.5306], ["O", 0.8323, 0.1454, 0.8444], ["O", 0.0798, 0.7371, 0.8651], ["O", 0.0216, 0.934, 0.6602], ["O", 0.226, 0.9733, 0.4371], ["Tb", 0.3959, 0.7389, 0.4579], ["Tb", 0.5753, 0.3945, 0.8387], ["O", 0.1486, 0.8074, 0.3315], ["O", 0.2218, 0.0627, 0.5471], ["Tb", 0.2736, 0.0377, 0.3477], ["Hf", 0.06, 0.2849, 0.5502], ["O", 0.4649, 0.1835, 0.4007], ["O", 0.902, 0.7275, 0.7454], ["O", 0.1546, 0.138, 0.3502], ["O", 0.3166, 0.5288, 0.6972], ["O", 0.7135, 0.2117, 0.3463], ["Hf", 0.0436, 0.1228, 0.6943], ["O", 0.9649, 0.5094, 0.3512], ["Hf", 0.4402, 0.4586, 0.4911], ["O", 0.5692, 0.7585, 0.7462], ["Hf", 0.9008, 0.3222, 0.318], ["O", 0.2471, 0.2396, 0.6917], ["Tb", 0.7816, 0.21, 0.6703], ["Tb", 0.7444, 0.7773, 0.6938], ["O", 0.0294, 0.9726, 0.8629], ["Hf", 0.1263, 0.7872, 0.4723], ["Hf", 0.9874, 0.9443, 0.5663], ["Hf", 0.8307, 0.3229, 0.8086], ["O", 0.2992, 0.2729, 0.451], ["Hf", 0.6484, 0.7528, 0.5575], ["O", 0.1868, 0.672, 0.4246], ["O", 0.4845, 0.9526, 0.685], ["O", 0.7611, 0.6089, 0.6499], ["O", 0.7513, 0.41, 0.5546], ["O", 0.9261, 0.3994, 0.241], ["Hf", 0.0217, 0.478, 0.4359], ["O", 0.628, 0.571, 0.538], ["O", 0.4023, 0.4827, 0.8083], ["Hf", 0.8042, 0.9795, 0.4666], ["O", 0.2851, 0.8094, 0.5233], ["O", 0.2084, 0.853, 0.6305], ["O", 0.2701, 0.37, 0.5563], ["Tb", 0.5962, 0.0506, 0.8503], ["O", 0.8266, 0.8289, 0.5064], ["O", 0.9314, 0.8233, 0.3023], ["O", 0.6642, 0.5941, 0.8719], ["O", 0.8052, 0.8849, 0.6084], ["O", 0.3546, 0.5233, 0.4296], ["O", 0.8859, 0.2581, 0.5786], ["O", 0.6739, 0.2686, 0.8639], ["Hf", 0.4098, 0.4194, 0.7313], ["O", 0.1915, 0.9219, 0.7603], ["Tb", 0.8694, 0.7114, 0.8394], ["O", 0.9086, 0.1606, 0.2732], ["O", 0.0595, 0.3461, 0.366], ["O", 0.2556, 0.7054, 0.7423], ["O", 0.406, 0.1451, 0.6384], ["O", 0.6134, 0.8607, 0.4995], ["O", 0.7718, 0.8392, 0.8291], ["Tb", 0.9486, 0.0115, 0.3198], ["O", 0.945, 0.6984, 0.4245], ["Hf", 0.2335, 0.3415, 0.3868], ["O", 0.995, 0.264, 0.6879], ["O", 0.7508, 0.1256, 0.4645], ["O", 0.0248, 0.7906, 0.5439], ["Tb", 0.2766, 0.8134, 0.8187], ["O", 0.0826, 0.1475, 0.6061], ["Hf", 0.5977, 0.1071, 0.4128], ["O", 0.8044, 0.4931, 0.8072], ["Tb", 0.1024, 0.4875, 0.7108], ["O", 0.6832, 0.1598, 0.7622], ["O", 0.9776, 0.0904, 0.5112], ["O", 0.5478, 0.7122, 0.6352], ["Hf", 0.5502, 0.3769, 0.3565], ["O", 0.3786, 0.2382, 0.8829], ["O", 0.7278, 0.5222, 0.3296], ["Hf", 0.3593, 0.1449, 0.4827], ["O", 0.4351, 0.4282, 0.6385], ["O", 0.8225, 0.386, 0.4538], ["Hf", 0.7949, 0.5202, 0.7175], ["O", 0.0316, 0.5833, 0.5123], ["Tb", 0.416, 0.9729, 0.5949], ["O", 0.0889, 0.1395, 0.7803], ["O", 0.8194, 0.9635, 0.3875], ["O", 0.4225, 0.2608, 0.7688], ["O", 0.4544, 0.2063, 0.2939], ["O", 0.3291, 0.7176, 0.6188], ["Hf", 0.4289, 0.7604, 0.6977], ["O", 0.4126, 0.0325, 0.8168], ["Hf", 0.9227, 0.6679, 0.3417], ["O", 0.6619, 0.3288, 0.6827], ["Tb", 0.7921, 0.5569, 0.4882], ["O", 0.5841, 0.4581, 0.4367], ["Hf", 0.2944, 0.2214, 0.6073], ["O", 0.1387, 0.4821, 0.6026], ["Hf", 0.1352, 0.6683, 0.5888], ["Hf", 0.3448, 0.5409, 0.6087], ["Tb", 0.2459, 0.1012, 0.8165], ["O", 0.6343, 0.1236, 0.5986], ["Tb", 0.5484, 0.6892, 0.8341], ["O", 0.4637, 0.8258, 0.8531], ["H", 0.1897, 0.7604, 0.3499], ["H", 0.9494, 0.4908, 0.2334], ["H", 0.5158, 0.1847, 0.2749], ["H", 0.9195, 0.1788, 0.2331], ["H", 0.0242, 0.9653, 0.9037], ["H", 0.3447, 0.2692, 0.9133], ["H", 0.0714, 0.6902, 0.9002], ["H", 0.1029, 0.4049, 0.8318]]}, "structure_after_r2scan": {"lattice_angstrom": [[11.424, 0.0, 0.0], [-5.712, 9.894, 0.0], [0.0, 0.0, 23.614]], "sites_fractional": [["W", 0.1126, 0.5912, 0.0644], ["Se", 0.7809, 0.2582, 0.9938], ["Se", 0.7768, 0.2562, 0.1355], ["W", 0.2802, 0.9245, 0.0644], ["Se", 0.9442, 0.59, 0.994], ["Se", 0.9452, 0.592, 0.1346], ["W", 0.112, 0.0907, 0.0662], ["Se", 0.7799, 0.7584, 0.9933], ["Se", 0.779, 0.7575, 0.1352], ["W", 0.2791, 0.4257, 0.0655], ["Se", 0.947, 0.0921, 0.9946], ["Se", 0.9442, 0.0898, 0.1358], ["W", 0.4464, 0.7579, 0.0635], ["Se", 0.1124, 0.424, 0.9942], ["Se", 0.1126, 0.4256, 0.136], ["W", 0.446, 0.2579, 0.0652], ["Se", 0.1132, 0.9258, 0.9947], ["Se", 0.1133, 0.9232, 0.136], ["W", 0.6133, 0.5909, 0.064], ["Se", 0.2767, 0.2573, 0.9967], ["Se", 0.2797, 0.2588, 0.1366], ["W", 0.7792, 0.9242, 0.0644], ["Se", 0.4458, 0.59, 0.9932], ["Se", 0.4478, 0.5931, 0.135], ["W", 0.6127, 0.0913, 0.0639], ["Se", 0.279, 0.7576, 0.9932], ["Se", 0.2804, 0.7578, 0.1348], ["W", 0.7779, 0.423, 0.0647], ["Se", 0.4458, 0.0924, 0.9933], ["Se", 0.4465, 0.0908, 0.1353], ["W", 0.9459, 0.7586, 0.0645], ["Se", 0.6116, 0.4227, 0.9936], ["Se", 0.6127, 0.4249, 0.1357], ["W", 0.9456, 0.2583, 0.0654], ["Se", 0.6139, 0.9256, 0.9927], ["Se", 0.6119, 0.9243, 0.1346], ["Hf", 0.9077, 0.0429, 0.8115], ["O", 0.6278, 0.5477, 0.7488], ["O", 0.536, 0.1402, 0.4958], ["Tb", 0.6176, 0.4111, 0.6094], ["Tb", 0.4847, 0.1427, 0.7255], ["O", 0.4944, 0.9368, 0.4007], ["O", 0.4454, 0.6388, 0.5317], ["O", 0.4556, 0.3159, 0.5398], ["O", 0.0323, 0.6373, 0.664], ["O", 0.8872, 0.4101, 0.7249], ["O", 0.4039, 0.4139, 0.3393], ["Hf", 0.1, 0.8367, 0.6947], ["O", 0.0887, 0.3793, 0.4754], ["O", 0.8596, 0.0127, 0.7291], ["O", 0.0543, 0.4437, 0.8066], ["Hf", 0.7488, 0.2692, 0.5274], ["O", 0.8443, 0.1614, 0.8427], ["O", 0.0829, 0.7468, 0.866], ["O", 0.0353, 0.9514, 0.6595], ["O", 0.236, 0.9921, 0.4348], ["Tb", 0.4067, 0.7564, 0.4584], ["Tb", 0.5864, 0.4081, 0.839], ["O", 0.162, 0.8244, 0.3291], ["O", 0.2344, 0.0778, 0.5469], ["Tb", 0.2818, 0.0566, 0.3446], ["Hf", 0.0666, 0.2997, 0.5506], ["O", 0.4732, 0.2007, 0.3991], ["O", 0.9163, 0.7446, 0.7446], ["O", 0.1627, 0.1574, 0.35], ["O", 0.3272, 0.5489, 0.6964], ["O", 0.7205, 0.2344, 0.3455], ["Hf", 0.0502, 0.1384, 0.6929], ["O", 0.978, 0.5309, 0.3496], ["Hf", 0.4487, 0.4743, 0.4913], ["O", 0.5735, 0.7806, 0.7455], ["Hf", 0.9077, 0.3426, 0.3175], ["O", 0.2527, 0.2634, 0.6906], ["Tb", 0.7772, 0.216, 0.6709], ["Tb", 0.7486, 0.7882, 0.6955], ["O", 0.0348, 0.984, 0.8626], ["Hf", 0.1396, 0.8062, 0.4702], ["Hf", 0.9967, 0.9581, 0.5662], ["Hf", 0.8386, 0.3367, 0.807], ["O", 0.3056, 0.2886, 0.4506], ["Hf", 0.6572, 0.766, 0.5584], ["O", 0.1989, 0.6916, 0.4226], ["O", 0.5125, 0.9813, 0.6773], ["O", 0.761, 0.6144, 0.6502], ["O", 0.7806, 0.4472, 0.554], ["O", 0.9249, 0.4151, 0.2392], ["Hf", 0.0339, 0.4969, 0.4346], ["O", 0.6335, 0.5835, 0.5384], ["O", 0.399, 0.4959, 0.8068], ["Hf", 0.8119, 0.9968, 0.4685], ["O", 0.2988, 0.8325, 0.5216], ["O", 0.2225, 0.8734, 0.6296], ["O", 0.2777, 0.3853, 0.5559], ["Tb", 0.6068, 0.0639, 0.8502], ["O", 0.8338, 0.8406, 0.5067], ["O", 0.9491, 0.848, 0.3012], ["O", 0.6692, 0.6066, 0.8743], ["O", 0.8153, 0.8977, 0.6094], ["O", 0.3614, 0.5391, 0.4301], ["O", 0.8856, 0.26, 0.5769], ["O", 0.6865, 0.284, 0.8648], ["Hf", 0.4198, 0.439, 0.7302], ["O", 0.215, 0.9508, 0.7575], ["Tb", 0.8745, 0.7241, 0.8387], ["O", 0.9124, 0.1787, 0.2738], ["O", 0.0656, 0.3628, 0.3658], ["O", 0.267, 0.7326, 0.7388], ["O", 0.4078, 0.1622, 0.641], ["O", 0.6234, 0.8818, 0.5038], ["O", 0.7776, 0.851, 0.8248], ["Tb", 0.9541, 0.0305, 0.3209], ["O", 0.9591, 0.7226, 0.4225], ["Hf", 0.2417, 0.3584, 0.3866], ["O", 0.9972, 0.2764, 0.685], ["O", 0.7615, 0.1447, 0.4636], ["O", 0.0361, 0.8054, 0.5429], ["Tb", 0.2832, 0.8279, 0.8191], ["O", 0.0904, 0.1617, 0.6051], ["Hf", 0.6071, 0.1248, 0.4125], ["O", 0.8133, 0.5076, 0.8072], ["Tb", 0.1085, 0.5026, 0.7064], ["O", 0.6862, 0.1699, 0.7638], ["O", 0.9873, 0.104, 0.5112], ["O", 0.5558, 0.7281, 0.6355], ["Hf", 0.5609, 0.396, 0.3561], ["O", 0.384, 0.2699, 0.8855], ["O", 0.7398, 0.5443, 0.331], ["Hf", 0.3682, 0.1621, 0.4805], ["O", 0.4484, 0.4454, 0.6376], ["O", 0.8345, 0.4076, 0.4527], ["Hf", 0.8012, 0.5363, 0.7175], ["O", 0.05, 0.6039, 0.5101], ["Tb", 0.4266, 0.003, 0.591], ["O", 0.0958, 0.1522, 0.7791], ["O", 0.8251, 0.9729, 0.39], ["O", 0.4282, 0.2797, 0.7693], ["O", 0.4671, 0.2273, 0.2921], ["O", 0.3361, 0.7318, 0.6168], ["Hf", 0.4396, 0.784, 0.6938], ["O", 0.4202, 0.0506, 0.8216], ["Hf", 0.9365, 0.6895, 0.3403], ["O", 0.6562, 0.3433, 0.6922], ["Tb", 0.8025, 0.5864, 0.4873], ["O", 0.5919, 0.4739, 0.4366], ["Hf", 0.3011, 0.2388, 0.6067], ["O", 0.1448, 0.4952, 0.6022], ["Hf", 0.1455, 0.6881, 0.5871], ["Hf", 0.3539, 0.5561, 0.6084], ["Tb", 0.254, 0.1205, 0.8185], ["O", 0.6386, 0.1906, 0.5986], ["Tb", 0.5522, 0.7005, 0.8317], ["O", 0.4678, 0.8373, 0.8542], ["H", 0.2028, 0.7772, 0.3476], ["H", 0.98, 0.5108, 0.2337], ["H", 0.5345, 0.2052, 0.28], ["H", 0.9104, 0.19, 0.2335], ["H", 0.0319, 0.98, 0.9035], ["H", 0.3499, 0.3314, 0.8918], ["H", 0.065, 0.6721, 0.8907], ["H", 0.1128, 0.4214, 0.8276]]}, "definitions": "The barrier for holes is the channel's valence edge less the insulator's, and that for electrons is the insulator's conduction edge less the channel's. By our own rule, the glass's valence edge passes over one filled level for every 20 anions, which in oxides usually puts it 0.2 to 0.7 eV under the highest, and with nitrogen can put it further. Its conduction edge passes over up to as many empty levels that are spread over fewer than ten atoms.", "run_times": ["r²SCAN and HSE06 on the channel in our DFT code, 2 runs (3 to 12 atoms): 24 to 45 s each on 16 vCPUs (AMD EPYC, Intel Xeon).", "melt, quench and vibrations of the glass with PET-MAD, 6 runs (98 atoms): 1,477 to 5,778 s each on 4 vCPUs (AMD EPYC).", "r²SCAN relaxation of the glass in our DFT code, 6 runs (98 atoms): 142 to 826 s each on 16 vCPUs (AMD EPYC, Intel Xeon).", "levels of the glass in our DFT code, once with HSE06 and twice with dielectric-dependent PBE0, 6 runs (98 atoms): 425 to 675 s each on 16 vCPUs (AMD EPYC).", "melt and quench of the film with PET-MAD, 16 runs (124 atoms): 1,790 to 3,581 s each on 4 vCPUs (AMD EPYC).", "relaxation of the sheet on the film with PET-MAD and D3, 16 runs (160 atoms): 363 to 1,003 s each on 4 vCPUs (AMD EPYC).", "r²SCAN+rVV10 relaxation of the stack in our DFT code, 16 runs (160 atoms): 100 to 178 s each on 16 vCPUs (AMD EPYC, Intel Xeon)."]}